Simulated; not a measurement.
{"formula": "Pt2Ge3", "space_group": "Pnma", "property": "vacancy", "of": {"defect": "Ge vacancy", "site": ["Ge", "4c", 0.0707, 0.25, 0.5621], "charge": 0}, "method": {"name": "r²SCAN supercell, relaxed in a fixed cell", "program": "our DFT code", "known_error": "In 25 pure metals the vacancy's energy was 0.3 eV from the measured one on average and up to 1.1 eV off; no alloy or metallic compound was checked, and of magnetic compounds only two oxides, whose O vacancies were 0.3 and 0.9 eV too high."}, "notes": ["It is in a supercell of 80 atoms that repeats every 9.3 Å.", "In the compound the chemical potential of Ge is at most its element's, and wherever it is lower, the vacancy costs less by as much.", "An element's sites are numbered in the order in which the structure lists them.", "The values leave out spin–orbit coupling."], "values": {"formation_energy_with_its_atom_put_in_its_element_eV": 1.63, "the_same_with_no_atom_moved_eV": 1.98, "element_as": "Ge (space group Fd-3m)", "change_of_net_moment_muB": 0.0}, "structure": {"cell": {"a": 16.414, "b": 3.452, "c": 6.212}, "sites": [["Pt", "4c", 0.0067, 0.25, 0.1964], ["Pt", "4c", 0.3295, 0.25, 0.2077], ["Ge", "4c", 0.0707, 0.25, 0.5621], ["Ge", "4c", 0.2682, 0.25, 0.8401], ["Ge", "4c", 0.3883, 0.25, 0.5885]], "relaxed_in": "r²SCAN", "starting_structure": "a calculated one from the Materials Project"}, "ground_state": {"method": "r²SCAN", "program": "our DFT code", "energy_above_hull_meV_per_atom": 0, "magnetic_order": "none"}, "notes_on_the_results": {"notes": ["Of the sites that DFT relaxed, the cheapest is Ge1.", "Relaxing moves the nearest atoms: 5 Pt by between 0.05 Å inwards and 0.14 Å outwards; 2 Ge by 0.14 Å inwards on average.", "The vacancy is set against the supercell relaxed without it, which lies 0.05 eV under the undistorted crystal. A learned potential (PET-OMat) gave DFT its first guesses. It finds the crystal itself ready to distort, as DFT does, so it didn't look for other minima, and one may be lower. Also relaxed: Ge3, 0.29 eV higher (its largest move is Ge's 0.34 Å); Ge2, 0.69 eV higher (its largest move is Pt's 0.16 Å). That comparison is only on the relaxation's coarser k-points.", "The remaining notes are on the crystal's structure and ground state.", "An estimate puts this formula's other structure higher. It rests on a stored DFT result in ABINIT's r²SCAN, shifted by a fit to the scale of our DFT code's r²SCAN. Only the shift depends on a structure that a learned potential relaxed."]}, "run_times": {"this_property": ["The learned potential PET-OMat, relaxations of a supercell with a vacancy (79 atoms, 3 defect positions): 37 s on 16 vCPUs (Intel Xeon).", "Our DFT code, r²SCAN relaxation in a fixed cell, 5 runs (16 k-points): from 2.2 min (79 atoms, 5 steps) to 2.7 min (79 atoms, 7 steps) on 16 vCPUs (AMD EPYC), summing to 12 min.", "Our DFT code, r²SCAN single point, 14 runs: from 31 s (20 atoms, 400 k-points) to 5.5 min (79 atoms, 100 k-points) on 16 vCPUs (AMD EPYC), summing to 35 min.", "Our DFT code, r²SCAN single point (20 atoms, 64 k-points): 30 s on 4 vCPUs (AMD EPYC).", "Together these used 13 vCPU-hours.", "Its runs, timed or not, include those on the perfect crystal, but not any shared ones behind its element's energy."]}}